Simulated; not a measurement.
{"formula": "Nb4GaC2S", "space_group": "P-6m2", "property": "electric field gradients and quadrupole couplings", "method": {"name": "r²SCAN", "program": "dft", "known_error": "In our tests on 74 crystals, 83 quadrupole couplings of various elements lay typically 10% from the measured ones, and within 25% four times in five, though small ones can be far off."}, "notes": ["The gradients are for atoms at rest. Vzz is the tensor's principal value of largest size. A coupling is the size of eQVzz/h, for the isotope's tabulated quadrupole moment Q (Stone, IAEA, INDC(NDS)-0833, 2021). A site's number counts its element's sites in the structure's order.", "At Nb1, Nb2, C and S, a coarser mesh of k-points may change the gradient by up to a quarter, or by 0.04 × 10²¹ V/m² where it is small."], "values": {"sites": {"Nb1": {"Vzz_1e21_V_per_m2": 1.34, "asymmetry": 0.0, "isotope": "93Nb", "quadrupole_coupling_size_MHz": 10.4, "highest_NQR_line_MHz": 1.73}, "Nb2": {"Vzz_1e21_V_per_m2": 1.94, "asymmetry": 0.0, "isotope": "93Nb", "quadrupole_coupling_size_MHz": 15.0, "highest_NQR_line_MHz": 2.5}, "Ga": {"Vzz_1e21_V_per_m2": -14.0, "asymmetry": 0.0, "Vzz_axis": "along c", "isotope": "69Ga", "quadrupole_coupling_size_MHz": 57.8, "highest_NQR_line_MHz": 28.9}, "C": {"Vzz_1e21_V_per_m2": 0.31, "asymmetry": 0.0}, "S": {"Vzz_1e21_V_per_m2": 3.81, "asymmetry": 0.0, "isotope": "33S", "quadrupole_coupling_size_MHz": 6.39, "highest_NQR_line_MHz": 3.2}}}, "structure": {"cell": {"a": 3.233, "c": 12.476}, "sites": [["Nb", "2g", 0, 0, 0.3562], ["Nb", "2h", "1/3", "2/3", 0.1707], ["Ga", "1a", 0, 0, 0], ["C", "2i", "2/3", "1/3", 0.2613], ["S", "1d", "1/3", "2/3", 0.5]], "relaxed_in": "r²SCAN", "starting_structure": "a calculated one from the Open Quantum Materials Database"}, "ground_state": {"method": "r²SCAN", "program": "dft", "energy_above_hull_meV_per_atom": 16, "magnetic_order": "none"}, "notes_on_the_results": {"notes": ["By Löwdin's projections, Ga's p orbital along the axis of Vzz holds 0.98 electrons, and the two across it 0.63 each on average. These counts move charge from anions to cations, so they compare only between sites with like neighbours, and to about 0.03 electron. In our tests such counts followed large changes of a gradient, but not always those of about 10%."]}, "run_times": {"this_property": ["r²SCAN single point with electric field gradients (8 atoms, 4,375 k-points): 14 s on 16 vCPUs (AMD EPYC).", "r²SCAN single point with electric field gradients (8 atoms, 2,000 k-points): 29 s on 4 vCPUs (AMD EPYC).", "r²SCAN single point (8 atoms, 900 k-points): 23 s on 4 vCPUs (AMD EPYC).", "Together these used 7.2 vCPU-minutes."]}}